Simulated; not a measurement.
{"formula": "LaPmBr5", "space_group": "P2_1/m", "property": "effective masses", "method": {"name": "r²SCAN+rVV10 without spin–orbit coupling or phonons, as the bare bands' conductivity masses, averaged over each edge's carriers at 300 K", "program": "Our DFT code and BoltzTraP2 26.3.1", "known_error": "We have no test on magnets or on bands as narrow as its holes', whose masses depend strongly on the functional, and whose real carriers often hop as small polarons."}, "notes": ["A carrier's mass is the harmonic mean over directions.", "The distance to the next band is the least at one k-point, among the states within 0.1 eV of the edge.", "Real 4f levels, which are left out, can lie within the gap, and then take the place of a band edge.", "The moments are held in their order, which a real crystal may have lost at 300 K. Another order, even of nearly the same energy, can halve or double a heavy mass.", "Values are capped at 50 mₑ. A heavier mass is only rough, and the interpolation's noise can make it far too light.", "The remaining notes are on the crystal's structure and ground state.", "Pm is calculated as trivalent, with its 4f electrons held in the core, so their moment and levels are left out. Its PAW file is pslibrary's, regenerated with an added f projector that was set by agreement with VASP.", "Going by its neighbours Nd and Sm, Pm is probably divalent in salts such as its diiodide, but is held trivalent here. This crystal's salt-forming anions can't take three electrons from each Pm, so it may really hold Pm²⁺, with another gap, volume and energy, or lie above a mixture that does.", "r²SCAN+rVV10 can choose the wrong magnetic order, or give one to a crystal that really has none."], "caution": "The crystal's structure or ground state is in some doubt; see the notes after the results.", "values": {"electron_mass_mₑ": 2.4, "electron_masses_by_direction_mₑ": {"along b": 1.1, "at 3° from [101]": 3.3, "at 27° from [10−1]": 28}, "electron_density_of_states_mass_mₑ": 2.9, "effective_density_of_conduction_states_at_300_K_per_cm3": 1.2e+20, "distance_to_the_next_conduction_band_of_its_spin_eV": 0.01, "hole_mass_mₑ": 11, "hole_masses_by_direction_mₑ": {"along b": 5.5, "along [101]": 11, "at 29° from [10−1]": "over 50"}, "hole_density_of_states_mass_mₑ": 9.5, "effective_density_of_valence_states_at_300_K_per_cm3": 7.3e+20, "distance_to_the_next_valence_band_of_its_spin_eV": 0.0}, "structure": {"cell": {"a": 7.757, "b": 4.193, "c": 13.301, "beta": 88.65}, "sites": [["La", "2e", 0.0705, 0.25, 0.1649], ["Pm", "2e", 0.5757, 0.25, 0.6573], ["Br", "2e", 0.1561, 0.25, 0.9312], ["Br", "2e", 0.3111, 0.25, 0.4894], ["Br", "2e", 0.6685, 0.25, 0.2745], ["Br", "2e", 0.6475, 0.25, 0.8761], ["Br", "2e", 0.9547, 0.25, 0.6702]], "relaxed_in": "r²SCAN+rVV10", "starting_structure": "a calculated one from the Alexandria database"}, "ground_state": {"method": "r²SCAN+rVV10", "program": "our DFT code", "energy_above_hull_meV_per_atom": 1, "magnetic_order_without_4f_moments": "antiferromagnetic", "kind_of_order_is_decided_in_this_method": false}, "notes_on_the_results": {"notes": ["Holes: 5.53 mₑ along b, 11.3 along [101] and 330 at 29° from [10−1], with a harmonic mean of 11.0. Their density-of-states mass, with all bands and valleys, is 9.50 mₑ. At the edge's own wavevector, the next band of its spin lies 0.07 eV lower. Among the states within 0.1 eV of the edge, that vertical distance falls to zero.", "The magnetic cell is twice as large as the crystal's primitive cell. That folds the bands, so the next band can be the same one, brought from another wavevector.", "The remaining notes are on the crystal's structure and ground state.", "The crystal's strongest bonds, judged by their lengths, formed layers before its relaxation, and now form a three-dimensional network.", "The magnetic order is undecided, since the lowest states are too close to rank with confidence.", "The gap depends on the order: in r²SCAN+rVV10 and on the same k-points, another state, with a net moment of 1.0 μB per formula unit, has a gap that is 0.22 eV narrower."]}, "run_times": {"this_property": ["Our DFT code, r²SCAN+rVV10 single point with band energies, 6 runs (28 atoms, 48 k-points, spin-polarised): from 48 s (bands at 1 k-point) to 7.4 min (bands at 320 k-points) on 16 vCPUs, summing to 14 min.", "BoltzTraP2, band interpolation and Boltzmann transport (28 atoms, 10 bands, 362 irreducible k-points): 5 s on 4 vCPUs (AMD EPYC).", "Together these used 3.8 vCPU-hours."]}}